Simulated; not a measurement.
{"formula": "K2PuI4Cl2", "space_group": "C2/m", "property": "Bader charges", "method": {"name": "r²SCAN+U (U = 1 eV on Pu), with Bader's analysis of the density", "program": "our DFT code", "known_error": "In our tests on over 100 crystals, our DFT code's and VASP's mean charges of an element differed by 0.01 e in the median, and by about 0.3 e at most, in perchlorates, where our DFT code's match a calculation with all the electrons."}, "notes": ["A Bader charge is not an oxidation state: in a salt it's usually smaller, and in an alloy it also counts how the atoms share the space.", "Our own script averages the atoms' charges, and gives any maximum of the density on a bond between two like atoms of a non-metal or metalloid to those atoms.", "The values leave out spin–orbit coupling.", "The remaining notes are on the crystal's structure and ground state.", "r²SCAN+U can choose the wrong magnetic order, or give one to a crystal that really has none."], "caution": "The crystal's structure or ground state is in some doubt; see the notes after the results.", "values": {"mean_charges_e": {"K": 0.89, "Pu": 2.0, "I": -0.6, "Cl": -0.69}, "mean_basin_volumes_Å3": {"K": 25.6, "Pu": 19.8, "I": 54.0, "Cl": 36.6}}, "structure": {"cell": {"a": 13.46, "b": 8.215, "c": 8.309, "beta": 128.16}, "sites": [["K", "4i", 0.2486, 0, 0.7799], ["Pu", "2a", 0, 0, 0], ["I", "8j", 0.044, 0.2541, 0.2983], ["Cl", "4i", 0.2352, 0, 0.1475]], "relaxed_in": "r²SCAN+U (U = 1 eV on Pu)", "starting_structure": "a calculated one, made by putting other elements into a structure from the Materials Project or the Crystallography Open Database and relaxing it with the learned potential PET-OMat"}, "ground_state": {"method": "r²SCAN+U", "program": "our DFT code", "energy_above_hull_meV_per_atom": 76, "magnetic_order": "antiferromagnetic"}, "notes_on_the_results": {"notes": ["The remaining notes are on the crystal's structure and ground state.", "The ground state's moments on plutonium are the spins alone, without the orbital moments that spin–orbit coupling brings. The real moments on plutonium, and their order, may be quite different, or they may vanish."]}, "run_times": {"this_property": ["Our DFT code, r²SCAN+U single point with Bader charges (18 atoms, 64 k-points, spin-polarised): 1.8 min on 16 vCPUs (Intel Xeon)."]}}